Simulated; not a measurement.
{"formula": "TiCu2P2", "space_group": "P-3m1", "property": "band gap", "method": {"name": "HSE06, without phonons or spin–orbit coupling", "program": "dft", "known_error": "In our tests HSE06 closed several narrow gaps, of up to 0.3 eV, and an optical one of 0.75 eV. A zero can also be false where the real crystal has a lower symmetry."}, "values": {"band_gap_eV": 0.0}, "structure": {"cell": {"a": 3.703, "c": 6}, "sites": [["Ti", "1a", 0, 0, 0], ["Cu", "2d", "1/3", "2/3", 0.3656], ["P", "2d", "1/3", "2/3", 0.7627]], "relaxed_in": "r²SCAN", "starting_structure": "a calculated one, made by putting other elements into a structure from the Materials Project or the Crystallography Open Database and relaxing it with the learned potential PET-OMat"}, "ground_state": {"method": "r²SCAN", "program": "dft", "energy_above_hull_meV_per_atom": 0, "band_gap_eV": 0.0, "magnetic_order": "none"}, "notes_on_the_results": {"notes": ["The valence and conduction bands overlap, by at least 0.45 eV."]}, "run_times": {"this_property": ["HSE06 single point with band energies (5 atoms, 243 k-points, bands at 9 k-points): 14 s on 16 vCPUs (AMD EPYC)."]}}